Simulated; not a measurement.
{"formula": "TlInGa2Cl8", "space_group": "P-3", "property": "refractive index and optical absorption", "method": {"name": "r²SCAN+rVV10 by independent particles, moved to HSE06's gap, without excitons, local fields, phonons or spin–orbit coupling", "program": "dft", "known_error": "In our tests on 54 crystals with direct gaps over 1.2 eV, it missed the refractive index measured below the gap by 3% on average, while Abbe numbers were about a quarter too high, and absorption near the edge was often only half the measured."}, "notes": ["If p, d or f levels of Tl form a band edge, spin–orbit coupling mixes them, which can shrink the spread between polarisations.", "The onsets share the error of HSE06's gap. In our tests on ten halides of Tl or Pb, HSE06 without spin–orbit coupling missed the measured gap by 0.3 eV on average, either way.", "In our tests on five halides of Tl or Pb, HSE06's gap with the coupling was 0.4 to 1.0 eV narrower than the measured one.", "The remaining notes are on the crystal's structure and ground state.", "Without spin–orbit coupling, the gap in r²SCAN+rVV10 of a halide of Tl or Pb is typically about 10% too narrow.", "With spin–orbit coupling a gap in r²SCAN+rVV10 is usually too narrow, so it needn't be nearer the real one than the gap without."], "caution": "Some of these results are doubtful; see the notes after them.", "values": {"refractive_index_at_long_wavelengths": 1.82, "electronic_permittivity": 3.3, "refractive_index_at_589_nm": 1.86, "refractive_index_at_589_nm_by_polarisation": {"across c": 1.85, "along c": 1.89}, "birefringence_at_long_wavelengths": 0.032, "birefringence_at_589_nm": 0.036, "abbe_number": 26, "onset_of_direct_absorption_at_1_per_μm_eV": 4.62, "onset_above_band_gap_eV": 0.02, "onset_of_direct_absorption_at_10_per_μm_eV": 4.77, "direct_absorption_at_589_nm_per_μm": 0, "efficiency_of_an_ideal_solar_cell_0.5_μm_thick_by_direct_absorption_percent": 0.0}, "structure": {"cell": {"a": 6.306, "c": 10.409}, "sites": [["Tl", "1a", 0, 0, 0], ["In", "1b", 0, 0, 0.5], ["Ga", "2d", "1/3", "2/3", 0.2106], ["Cl", "2d", "1/3", "2/3", 0.0015], ["Cl", "6g", 0.0041, 0.3394, 0.2774]], "relaxed_in": "r²SCAN+rVV10", "starting_structure": "a calculated one from the Alexandria database"}, "ground_state": {"method": "r²SCAN+rVV10", "program": "dft", "energy_above_hull_meV_per_atom": 28, "magnetic_order": "none"}, "notes_on_the_results": {"notes": ["Every transition is moved up by 0.65 eV, which makes the least direct gap 4.60 eV, as in HSE06. That is also its band gap.", "The transition across r²SCAN+rVV10's least direct gap, at A, is allowed: its Kane energy 2|p|²/m is 2.51 eV, as a mean over polarisations (0.00 across c and 7.5 along c).", "Some polarisation reaches 1 per μm at 4.60 eV, and at 4.73 eV all of them do, a spread of 0.13 eV. By axis, it is first reached at 4.73 eV across c and 4.60 eV along c.", "Up to 12 eV, the mean ε₂, smoothed by 0.1 eV, has peaks of 2.4 at 4.9 eV, 4.9 at 6.9 eV and 4.1 at 9.8 eV.", "Spin–orbit coupling, which is left out, narrows the least direct gap by 0.17 eV, and may move the onsets by as much."]}, "run_times": {"this_property": ["HSE06 single point with band energies (12 atoms, 18 k-points, bands at 5 k-points): 35 s on 16 vCPUs (Intel Xeon).", "r²SCAN+rVV10 single point with independent-particle optics (12 atoms, 48 k-points, 118 bands, k·p interpolation between the k-points): 61 s on 4 vCPUs (Intel Xeon).", "r²SCAN+rVV10 single point with independent-particle optics (12 atoms, 48 k-points, 1 k-point for the optics, 31 empty bands): 38 s on 4 vCPUs (Intel Xeon).", "Together these used 16 vCPU-minutes."]}}